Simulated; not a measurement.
{"formula": "NiCl2", "space_group": "R-3m", "property": "altermagnetism and spin splitting", "method": {"name": "r²SCAN+U+rVV10 (U = 2.4 eV on Ni)", "program": "dft", "known_error": "Its classing of a given order agreed with a second analysis for all 137 antiferromagnets in our tests, so it is as sure as the calculated order and structure."}, "notes": ["The remaining notes are on the crystal's structure and ground state.", "In our tests on five chlorides and bromides, the gap in r²SCAN with a U was up to 1.5 eV too narrow.", "r²SCAN+U+rVV10 can choose the wrong magnetic order, or give one to a crystal that really has none."], "values": {"is_altermagnet": false, "largest_spin_moment_within_a_sphere_μB": 1.67}, "measured": ["Measured: ordered moment 2.11 μB (for Ni).", "Measured: ordered moment 2.11 μB (CdCl2 type, for Ni)."], "structure": {"cell": {"a": 3.467, "c": 17.229}, "sites": [["Ni", "3a", 0, 0, 0], ["Cl", "6c", 0, 0, 0.2562]], "relaxed_in": "r²SCAN+U+rVV10 (U = 2.4 eV on Ni)", "starting_structure": "a measured one from the Crystallography Open Database"}, "ground_state": {"method": "r²SCAN+U+rVV10", "program": "dft", "energy_above_hull_meV_per_atom": 0, "magnetic_order": "antiferromagnetic"}, "notes_on_the_results": {"notes": ["In the calculated order, spins are parallel out to 6.01 Å, and opposed in all of the Ni–Ni pairs at 6.08 Å and in none at 6.93 Å. The real crystal's pattern can be another.", "It isn't an altermagnet, since a translation takes one spin's atoms to the other's, which makes the two spins' bands the same at every k-point. None of the orders that were searched is one."]}}